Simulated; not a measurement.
{"formula": "Ge", "crystal": "Ge", "space_group": "Fd-3m", "property": "how much a point defect lowers the lattice thermal conductivity", "of": {"defect": "Sn on Ge's site", "site": "8a (0.125, 0.125, 0.125)", "charge": 0, "unpaired_electrons": 0, "guest's_distance_from_that_site_in_r²SCAN_Å": 0.0, "masses_amu": {"Sn": 118.7, "Ge": 72.6}, "1e20_per_cm3_as_percent_of_the_atoms": 0.23}, "series": ["Defects on Ge's site in Ge, at a charge of 0, as scatterers of heat", "Sn on Ge's site in Ge, at each charge, as a scatterer of heat", "Sn on Ge's site in different crystals, at a charge of 0, as a scatterer of heat"], "method": {"programs": "VASP 6.6.1 for the forces, phono3py 4.13 for three-phonon scattering and the Boltzmann equation, FourPhonon 1.3 for four-phonon scattering, and our own scripts for the sum over the three lowest branches, isotope scattering (by Tamura's formula), relaxations, force constants and T-matrix", "steps": ["The defect's spin and starting structure were taken from a separate search of ours in VASP, among several structures. By that search's energies in r²SCAN, set against HSE06's band edges, this is its stable charge for Fermi levels from 0 to 0.76 eV above the valence-band top, in a gap of 0.76 eV.", "It was relaxed in r²SCAN in supercells of 64 and 216 sites, and from r²SCAN's structure in HSE06 and in PBEsol in 64, each at that method's own lattice constants. Since one k-point can distort a defect in the small supercell, r²SCAN relaxed it there with 4 symmetric ones, and the force that one alone then leaves was taken out of the other two methods' relaxations. Its distances and stretching constants are given for the large supercell in r²SCAN, and for the small one in the other two.", "In each of those, force constants were calculated for the guest and its first neighbours, and for any far-moved or spin-bearing atoms and their neighbours, by moves of ±0.02 Å, with symmetry used for equivalent atoms. In r²SCAN's small supercell that was done for the nearest 17 atoms, out to about the second neighbours, and every method takes the outer ones' part from there. HSE06 and PBEsol take the change from the small supercell to the large one from r²SCAN. Further out, to about 11 Å, the change in the force constants comes from the defect's strain and the pure crystal's third-order constants.", "Each phonon's rate of scattering is the T-matrix's, which holds to all orders for one defect in an endless crystal (after Mingo and others, 2010). It's averaged over the defect's orientations, multiplied by the concentration, and added to the phonon's other rates. A rate that is given for a frequency is a weighted mean over the phonons within about 12% of it, each scaled to it as the fourth power (or within about 20% and as the square, for the pure crystal's). So near a sharp resonance it can be far from the rate at that very frequency. Mass and bonds interfere, so their separate parts don't add up to the whole. A resonance here is a frequency at which one scattering channel's phase shift rises through an odd multiple of π/2, where that channel scatters as strongly as it can. It may be sharp or very broad, and is counted only if the shift goes on by at least 0.1π before it falls back. The shifts are found with the crystal's spectrum smoothed over about 0.2% of its highest frequency, so a resonance that needs a sharper feature of that spectrum, such as a flat band's edge, isn't counted. In 200 tests on coarser grids of frequencies and wavevectors, 96% gave the same result within 3%. In the others the lowest resonance moved by up to 60%, or was found on only one grid.", "The pure crystal was relaxed in each method, at 0 K and with no thermal expansion. HSE06's was relaxed in r²SCAN with the hybrid's change in the forces and stress added, as found in a supercell of 64 atoms.", "Its harmonic force constants come from moving each atom by ±0.02 Å, in r²SCAN in a supercell of 216 atoms. HSE06's and PBEsol's are those, plus the method's own difference from r²SCAN in 64 atoms. Each supercell has one k-point, away from Γ, and a cutoff of 420 eV. The host's Ge has its d shell in the PAW core.", "Its third- and fourth-order constants were fitted to the forces in small, randomly shaken supercells, in r²SCAN and in PBEsol. HSE06 has no fit of its own. It takes r²SCAN's, with the third order multiplied by 1.01, the ratio of the two methods' cubic forces in one shaken supercell.", "The conductivity is the lattice's alone, with three-phonon, four-phonon and natural isotope scattering, and is a mean over directions unless one is named. Relaxation times were summed over a mesh of 29,791 wavevectors, except in the three lowest branches, which our own script summed over 6,000 distinct ones that crowd towards Γ. There the three- and four-phonon rates are interpolated, with the three-phonon ones near Γ calculated on meshes two and four times as fine. For longer waves than were calculated, both are taken to fall as the square of the frequency. What the full solution of the Boltzmann equation adds to the relaxation times' result was taken from a mesh of 9,261 wavevectors, and the tunnelling between branches was added."], "known_error": "This method missed our pass mark against measurements at 300 K. For 11 impurities that give few free carriers, r²SCAN's added thermal resistivity is typically off by a factor of 1.6, either way, where the mark was 1.5. The worst three are off by 2.5 to 3, and the conductivity itself typically by 22%. Of 21 pairs of their samples that differ clearly, 15 are in the right order. A twelfth impurity gave no result. The change in the force constants is cut off beyond the nearest atoms, in every method alike. Against r²SCAN's own forces for a frozen sound wave, on ten dopants, that put the bonds' part of the scattering off by about 10% in the middle of the acoustic band, and by a typical factor of 1.5 (2.7 at worst) at the lowest frequencies tested, either way. Against published calculations of 12 defects, r²SCAN's added resistivity is within 40% for nine. For three shallow dopants it's about two to four times smaller than theirs, which we haven't explained."}, "results": {"r²SCAN": {"mean_conductivity_at_300_K_W_per_m_K": {"pure": 57.9, "1e17 per cm³": 57.9, "1e18 per cm³": 57.7, "1e19 per cm³": 55.9, "1e20 per cm³": 46.4, "1e21 per cm³": 27.6}, "defects_per_cm3_that_lower_it_by": {"a tenth": 3.6e+19, "half": 8.5e+20}, "with_1e20_defects_per_cm3": {"fall_at_300_K_percent": 20, "added_thermal_resistivity_at_300_K_m_K_per_kW": 4.3, "conductivity_at_300_K_with_part_of_the_scattering_W_per_m_K": {"the change of mass alone": 50.8, "the change of the bonds alone": 53.9}, "other_conductivities_W_per_m_K": {"at 200 K": {"pure": 90.7, "with_defects": 68.6}, "at 400 K": {"pure": 42.4, "with_defects": 35.3}, "at 600 K": {"pure": 27.0, "with_defects": 23.6}, "with boundaries that limit free paths to 20 nm, at 300 K": {"pure": 8.64, "with_defects": 7.69}, "with boundaries that limit free paths to 100 nm, at 300 K": {"pure": 19.9, "with_defects": 16.0}, "with boundaries that limit free paths to 1000 nm, at 300 K": {"pure": 37.5, "with_defects": 28.5}}, "below_which_half_of_the_heat_is_carried_by_relaxation_times_at_300_K": {"frequency_THz": {"pure": 1.7}, "free_path_nm": {"pure": 270}}, "mean_scattering_rates_of_phonons_at_300_K_per_ns": {"0.5 THz": {"by_the_defects": 0.0065, "by_their_mass_alone": 0.0045, "by_their_bonds_alone": 0.0017, "in_the_pure_crystal": 0.72}, "1 THz": {"by_the_defects": 0.14, "by_their_mass_alone": 0.09, "by_their_bonds_alone": 0.03, "in_the_pure_crystal": 3.2}, "1.5 THz": {"by_the_defects": 1.8, "by_their_mass_alone": 0.79, "by_their_bonds_alone": 0.29, "in_the_pure_crystal": 8.7}, "2 THz": {"by_the_defects": 37, "by_their_mass_alone": 8.2, "by_their_bonds_alone": 6.0, "in_the_pure_crystal": 21}, "3 THz": {"by_the_defects": 21, "by_their_mass_alone": 8.0, "by_their_bonds_alone": 9.1, "in_the_pure_crystal": 58}, "4 THz": {"by_the_defects": 4.1, "by_their_mass_alone": 2.9, "by_their_bonds_alone": 2.0, "in_the_pure_crystal": 55}}}, "lowest_resonance": "none up to 5 THz, below which over 90% of the pure crystal's heat is carried", "the_guest's_neighbours": [{"to": "4 Ge", "distance_Å": 2.59, "stretching_constant_eV_per_Å2": 7.3}], "Ge's_neighbours_in_the_pure_crystal": [{"to": "4 Ge", "distance_Å": 2.46, "stretching_constant_eV_per_Å2": 6.8}], "principal_stiffnesses_against_moving_that_atom_alone_eV_per_Å2": {"Sn": [11.7, 11.7, 11.7], "Ge in the pure crystal": [11.7, 11.7, 11.7]}}, "HSE06": {"mean_conductivity_at_300_K_W_per_m_K": {"pure": 63.6, "1e17 per cm³": 63.6, "1e18 per cm³": 63.4, "1e19 per cm³": 61.3, "1e20 per cm³": 50.6, "1e21 per cm³": 30.0}, "defects_per_cm3_that_lower_it_by": {"a tenth": 3.4e+19, "half": 8.2e+20}, "with_1e20_defects_per_cm3": {"fall_at_300_K_percent": 20, "added_thermal_resistivity_at_300_K_m_K_per_kW": 4.0, "conductivity_at_300_K_with_part_of_the_scattering_W_per_m_K": {"the change of mass alone": 55.6, "the change of the bonds alone": 59.2}, "other_conductivities_W_per_m_K": {"at 200 K": {"pure": 99.6, "with_defects": 75.0}, "at 400 K": {"pure": 46.5, "with_defects": 38.5}, "at 600 K": {"pure": 29.7, "with_defects": 25.9}, "with boundaries that limit free paths to 20 nm, at 300 K": {"pure": 8.86, "with_defects": 7.85}, "with boundaries that limit free paths to 100 nm, at 300 K": {"pure": 20.7, "with_defects": 16.5}, "with boundaries that limit free paths to 1000 nm, at 300 K": {"pure": 39.8, "with_defects": 29.9}}, "below_which_half_of_the_heat_is_carried_by_relaxation_times_at_300_K": {"frequency_THz": {"pure": 1.7}, "free_path_nm": {"pure": 320}}, "mean_scattering_rates_of_phonons_at_300_K_per_ns": {"0.5 THz": {"by_the_defects": 0.0063, "by_their_mass_alone": 0.0043, "by_their_bonds_alone": 0.0017, "in_the_pure_crystal": 0.64}, "1 THz": {"by_the_defects": 0.14, "by_their_mass_alone": 0.085, "by_their_bonds_alone": 0.029, "in_the_pure_crystal": 2.8}, "1.5 THz": {"by_the_defects": 1.7, "by_their_mass_alone": 0.73, "by_their_bonds_alone": 0.26, "in_the_pure_crystal": 8.0}, "2 THz": {"by_the_defects": 37, "by_their_mass_alone": 7.8, "by_their_bonds_alone": 5.6, "in_the_pure_crystal": 18}, "3 THz": {"by_the_defects": 21, "by_their_mass_alone": 8.2, "by_their_bonds_alone": 9.2, "in_the_pure_crystal": 58}, "4 THz": {"by_the_defects": 6.0, "by_their_mass_alone": 3.4, "by_their_bonds_alone": 3.1, "in_the_pure_crystal": 53}}}, "lowest_resonance": "none up to 5 THz, below which over 90% of the pure crystal's heat is carried", "the_guest's_neighbours": [{"to": "4 Ge", "distance_Å": 2.58, "stretching_constant_eV_per_Å2": 7.7}], "Ge's_neighbours_in_the_pure_crystal": [{"to": "4 Ge", "distance_Å": 2.46, "stretching_constant_eV_per_Å2": 7.2}], "principal_stiffnesses_against_moving_that_atom_alone_eV_per_Å2": {"Sn": [12.0, 12.0, 12.0], "Ge in the pure crystal": [12.1, 12.1, 12.1]}}, "PBEsol": {"mean_conductivity_at_300_K_W_per_m_K": {"pure": 48.4, "1e17 per cm³": 48.4, "1e18 per cm³": 48.3, "1e19 per cm³": 46.8, "1e20 per cm³": 39.3, "1e21 per cm³": 24.3}, "defects_per_cm3_that_lower_it_by": {"a tenth": 3.8e+19, "half": "over 1e21"}, "with_1e20_defects_per_cm3": {"fall_at_300_K_percent": 19, "added_thermal_resistivity_at_300_K_m_K_per_kW": 4.8, "conductivity_at_300_K_with_part_of_the_scattering_W_per_m_K": {"the change of mass alone": 43.2, "the change of the bonds alone": 45.2}, "other_conductivities_W_per_m_K": {"at 200 K": {"pure": 77.1, "with_defects": 59.1}, "at 400 K": {"pure": 35.0, "with_defects": 29.5}, "at 600 K": {"pure": 21.8, "with_defects": 19.3}, "with boundaries that limit free paths to 20 nm, at 300 K": {"pure": 7.3, "with_defects": 6.53}, "with boundaries that limit free paths to 100 nm, at 300 K": {"pure": 16.0, "with_defects": 13.0}, "with boundaries that limit free paths to 1000 nm, at 300 K": {"pure": 30.3, "with_defects": 23.3}}, "below_which_half_of_the_heat_is_carried_by_relaxation_times_at_300_K": {"frequency_THz": {"pure": 1.4}, "free_path_nm": {"pure": 370}}, "mean_scattering_rates_of_phonons_at_300_K_per_ns": {"0.5 THz": {"by_the_defects": 0.0086, "by_their_mass_alone": 0.0059, "by_their_bonds_alone": 0.0022, "in_the_pure_crystal": 0.77}, "1 THz": {"by_the_defects": 0.22, "by_their_mass_alone": 0.13, "by_their_bonds_alone": 0.043, "in_the_pure_crystal": 3.5}, "1.5 THz": {"by_the_defects": 6.8, "by_their_mass_alone": 1.7, "by_their_bonds_alone": 0.82, "in_the_pure_crystal": 12}, "2 THz": {"by_the_defects": 41, "by_their_mass_alone": 12, "by_their_bonds_alone": 15, "in_the_pure_crystal": 34}, "3 THz": {"by_the_defects": 21, "by_their_mass_alone": 7.4, "by_their_bonds_alone": 11, "in_the_pure_crystal": 80}, "4 THz": {"by_the_defects": 2.3, "by_their_mass_alone": 2.9, "by_their_bonds_alone": 0.4, "in_the_pure_crystal": 99}}}, "lowest_resonance": "none up to 4.3 THz, below which over 90% of the pure crystal's heat is carried", "the_guest's_neighbours": [{"to": "4 Ge", "distance_Å": 2.59, "stretching_constant_eV_per_Å2": 7.1}], "Ge's_neighbours_in_the_pure_crystal": [{"to": "4 Ge", "distance_Å": 2.47, "stretching_constant_eV_per_Å2": 6.6}], "principal_stiffnesses_against_moving_that_atom_alone_eV_per_Å2": {"Sn": [10.8, 10.8, 10.8], "Ge in the pure crystal": [10.9, 10.9, 10.9]}}}, "agreement": "At 300 K, 1e20 of these defects per cm³ lower the mean conductivity by 20% in r²SCAN, 20% in HSE06 and 19% in PBEsol. So the methods agree closely on the added resistivity, whose largest value is 1.19 times the smallest. Beside that of the Ge that it replaces, the guest's mean stiffness is the same in r²SCAN, 1% lower in HSE06 and 1% lower in PBEsol. In every method the change of mass alone scatters more than that of the bonds. None of them has a resonance in the range that was searched.", "structure": {"host": {"cell_in_Å": {"r²SCAN": {"a": 5.68}, "HSE06": {"a": 5.675}, "PBEsol": {"a": 5.701}}, "sites_in_r²SCAN": [["Ge", "8a", 0.125, 0.125, 0.125]], "origin_choice": 2, "starting_structure": "a measured one from the Crystallography Open Database"}, "the_guest's_place_in_r²SCAN_as_fractions_of_the_cell": [0.125, 0.125, 0.125], "nearby_atoms_in_r²SCAN_in_Å_from_the_guest_with_x_along_a_and_y_in_the_plane_of_a_and_b": [["Sn", 0.0, 0.0, 0.0], ["Ge", 1.5, -1.5, 1.5], ["Ge", 1.5, 1.5, -1.5], ["Ge", -1.5, 1.5, 1.5], ["Ge", -1.5, -1.5, -1.5], ["Ge", 0.0, 2.87, 2.87], ["Ge", 0.0, -2.87, -2.87], ["Ge", -2.87, -2.87, 0.0], ["Ge", -2.87, 0.0, 2.87], ["Ge", 2.87, 0.0, -2.87], ["Ge", 0.01, 2.87, -2.87], ["Ge", -2.87, 0.0, -2.87], ["Ge", -2.87, 2.87, 0.0], ["Ge", 0.01, -2.87, 2.87], ["Ge", 2.87, -2.87, 0.0], ["Ge", 2.87, 2.87, 0.0], ["Ge", 2.87, 0.0, 2.87]]}, "notes": {"on all the methods": ["These values are for this defect alone, spread at random, with no clusters or precipitates. The higher concentrations may be far more than the crystal can dissolve.", "Spin–orbit coupling is left out.", "In r²SCAN, the added resistivity at 1e20 per cm³ changes by 1.8% without the finest mesh of wavevectors, by relaxation times, and by 2.5% if the second neighbours' own force constants come from the strain alone.", "The pure crystal's band gap closes, or nearly so, at Γ in PBEsol. The supercells' k-points avoid Γ, and have a gap.", "The pure crystal's own force constants and scattering rates were calculated once beforehand, in 178 core-hours, which the runs below leave out."]}, "run_times": ["r²SCAN relaxation in VASP, 2 runs (64 to 216 atoms): 338 to 1,129 s each on 32 vCPUs (AMD EPYC).", "r²SCAN relaxation in VASP (64 atoms): 101 s on 16 vCPUs (AMD EPYC).", "r²SCAN force constants in VASP (64 atoms): 1,067 s on 16 vCPUs (AMD EPYC).", "the change in the force constants, and the supercell's stability, 4 runs: 1 to 3 s each on 4 vCPUs (AMD EPYC, Intel Xeon).", "r²SCAN force constants in VASP, 2 runs (216 atoms): 953 to 1,339 s each on 32 vCPUs (AMD EPYC).", "the T-matrix, and the Boltzmann equation in phono3py, 3 runs: 291 to 324 s each on 16 vCPUs (AMD EPYC, Intel Xeon).", "the scattering's phase shifts, for any resonances, 3 runs: 59 to 86 s each on 16 vCPUs (AMD EPYC, Intel Xeon).", "HSE06 relaxation in VASP (64 atoms): 455 s on 16 vCPUs (AMD EPYC).", "HSE06 force constants in VASP (64 atoms): 1,730 s on 16 vCPUs (AMD EPYC).", "PBEsol relaxation in VASP (64 atoms): 65 s on 16 vCPUs (AMD EPYC).", "PBEsol force constants in VASP (64 atoms): 257 s on 16 vCPUs (AMD EPYC)."]}